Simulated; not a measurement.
{"formula": "NbMnFeSi", "space_group": "F-43m", "property": "orbital make-up of the electronic states", "method": {"name": "r²SCAN, with Löwdin's projections of the states", "program": "our DFT code", "known_error": "In our tests on 61 crystals, our DFT code and VASP agreed within 0.05 eV on a centre and 1 point on a share nine times in ten, but another choice of orbitals often changes a share by 10 to 60% of itself, and typically moves a centre by 0.1 eV, or by 0.3 for an early metal's d and 0.7 for a metal's p."}, "notes": ["Our DFT code projects the states on free atoms' orbitals, made orthogonal by Löwdin's method, and our own script averages over energy, so counts and shares are approximate.", "A shell's centre is the mean energy of the middle 80% of its filled states, over all its element's atoms, and its marks are the means around their 10% and 90% points. Its count includes its share of the bonds, so a formally empty shell has one too.", "Energies are from the valence-band top, and states are counted down to −12 eV, or −17 for Nb 4d and Si 3p. A shell may have gaps between its marks, so its centre is a mean and needn't be a level. Weight in a distant band can pull a mark far out, and the centre too.", "The shares of the highest filled and the lowest empty state are means over any states that are degenerate with them. Those within 0.3 eV can differ, since a flatter band nearby can outweigh that state.", "The rest of the states lies in shells that aren't named, such as most elements' outer s, or in no orbital, as between the atoms. Most metals' empty p shells aren't projected on, so their neighbours' counts and shares take in part of that weight.", "The remaining notes are on the crystal's structure and ground state.", "r²SCAN puts the magnetic metals Cr, Fe and Co too low in energy beside many of their compounds, so one that has been made can seem unstable, most of all where that element is among its competing phases.", "In an intermetallic compound, boride, carbide or silicide of a transition metal, the gap in r²SCAN can be too wide as well as too narrow."], "structure": {"cell": {"a": 5.8}, "sites": [["Nb", "4a", 0, 0, 0], ["Mn", "4c", 0.25, 0.25, 0.25], ["Fe", "4d", 0.75, 0.75, 0.75], ["Si", "4b", 0.5, 0.5, 0.5]], "relaxed_in": "r²SCAN", "starting_structure": "a calculated one from the Open Quantum Materials Database"}, "values": {"filled_shells": {"Nb 4d": {"electrons_per_atom": 4.3, "centre_eV": -3.33, "lower_mark_eV": -6.4, "upper_mark_eV": -1.8}, "Mn 3d": {"electrons_per_atom": 6.1, "centre_eV": -1.54, "lower_mark_eV": -4.0, "upper_mark_eV": -0.5}, "Fe 3d": {"electrons_per_atom": 7.0, "centre_eV": -1.95, "lower_mark_eV": -4.0, "upper_mark_eV": -0.5}, "Si 3p": {"electrons_per_atom": 3.0, "centre_eV": -4.42, "lower_mark_eV": -6.1, "upper_mark_eV": -2.1}}, "shares_within_0.3_eV_of_the_valence_band_top_percent": {"Mn 3d": 49, "Fe 3d": 42, "Nb 4d": 3, "Si 3p": 2, "the rest": 4}, "shares_within_0.3_eV_of_the_conduction_band_bottom_percent": {"Nb 4d": 89, "Fe 3d": 5, "Si 3p": 2, "Mn 3d": 1, "the rest": 4}, "shares_of_the_highest_filled_state_percent": {"Fe 3d": 41, "Mn 3d": 40, "Nb 4d": 11, "Si 3p": 1, "the rest": 6}, "shares_of_the_lowest_empty_state_percent": {"Nb 4d": 97, "the rest": 3}}, "ground_state": {"method": "r²SCAN", "program": "our DFT code", "energy_above_hull_meV_per_atom": 191, "magnetic_order": "none"}, "run_times": {"this_property": ["Our DFT code, r²SCAN single point with density of states (4 atoms, 9×9×9 k-mesh, 17×17×17 k-mesh for the density of states): 11 s on 4 vCPUs (AMD EPYC)."]}}